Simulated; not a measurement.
{"formula": "CuZn2IrO6", "space_group": "P2_1/c", "property": "Mössbauer parameters", "of": {"nucleus": "193Ir"}, "method": {"name": "r²SCAN", "program": "dft", "known_error": "These runs use the DFT code's usual PAW data, as the ground state did."}, "notes": ["The hyperfine field rests on the calculated magnetic order, leaves out its orbital and dipolar parts, which can be as large, and isn't given as a value. It has hardly been tested at this nucleus, and may be several times off.", "Spin–orbit coupling is left out, which can move the gradients at and beside Ir. In our tests it moved some heavy elements' by next to nothing, and Bi's in Bi₂Se₃ by over half.", "The gradients are those of the magnetic state, whose order, uneven filling of the orbitals or slight distortion can give a site a gradient or an asymmetry that the structure's symmetry forbids.", "The gradient at Ir depends on how its open d shell is filled, which spin–orbit coupling, left out here, can change. In our tests on four salts of Fe with nearly degenerate d orbitals, the splittings were mostly 1.6 to 3 times too large.", "The remaining notes are on the crystal's structure and ground state.", "The ground state's two gaps alone don't show whether spin–orbit coupling has inverted the bands.", "The magnetic orders were compared without spin–orbit coupling, which is strong on Ir, and can change which is lowest.", "r²SCAN+U can choose the wrong magnetic order, or give one to a crystal that really has none."], "caution": "The crystal's structure or ground state is in some doubt; see the notes after the results.", "values": {"sites": {"Ir": {"isomer_shift_mm_per_s": 0.53, "quadrupole_splitting_mm_per_s": 3.41, "Vzz_1e21_V_per_m2": 21.3, "asymmetry": 0.47, "Vzz_axis": "towards a neighbouring O", "contact_hyperfine_field_T": null}}}, "structure": {"cell": {"a": 4.891, "b": 5.037, "c": 9.821, "beta": 119.7}, "sites": [["Cu", "2a", 0, 0, 0], ["Zn", "4e", 0.2603, 0.0405, 0.7389], ["Ir", "2d", 0.5, 0, 0.5], ["O", "4e", 0.1506, 0.1138, 0.3044], ["O", "4e", 0.2412, 0.6932, 0.0568], ["O", "4e", 0.409, 0.2037, 0.1063]], "relaxed_in": "r²SCAN+U (U = 3 eV on Cu)", "starting_structure": "a calculated one from the Alexandria database"}, "ground_state": {"method": "r²SCAN+U", "program": "dft", "energy_above_hull_meV_per_atom": 61, "magnetic_order": "antiferromagnetic"}, "notes_on_the_results": {"notes": ["The parameters are for atoms at rest. Velocities are for the γ ray of 73 keV. They are calculated without the U, on the structure and in the magnetic order that r²SCAN+U gave. The splitting has the sign of eQVzz, for the ground level's tabulated quadrupole moment Q of +751 mb (Stone, IAEA, INDC(NDS)-0833, 2021).", "At Ir the calculation gives a contact hyperfine field of size 71.1 T.", "By Löwdin's projections in the DFT code, Ir's d orbitals hold 6.62 electrons, and dxy + dx²−y² − (dxz + dyz)/2 − dz² is −0.07, with z along the axis of Vzz. These counts move charge from anions to cations, so they compare only between sites with like neighbours, and to about 0.03 electron. A positive imbalance makes Vzz more positive, but uneven p orbitals, which aren't counted, often outweigh it.", "The isomer shift is against Ir metal, from the density at the nucleus by a straight line that is fitted to the measured shifts of 7 sites. So few sites make the known error itself unsure, and five of them are complex ions, which we calculated in salts of our own choice.", "The remaining notes are on the crystal's structure and ground state.", "The electrons with a U may settle in several states, and this is the lowest that a search found in this cell.", "The crystal comes out as a metal with its U, which suits insulators: a U favours moments, and an order of charges or orbitals that would open a gap can be missed."]}, "run_times": {"this_property": ["r²SCAN single point with electric field gradients (20 atoms, 900 k-points, spin-polarised): 7.5 min on 16 vCPUs (Intel Xeon).", "r²SCAN single point with electric field gradients on a coarser k-mesh as a check (20 atoms, 392 k-points, spin-polarised): 74 s on 16 vCPUs (Intel Xeon).", "r²SCAN single point, 4 runs (20 atoms, spin-polarised): from 25 s (48 k-points) to 2.6 min (392 k-points) on 16 vCPUs (AMD EPYC), summing to 6.3 min.", "Together these used 4.0 vCPU-hours."]}}